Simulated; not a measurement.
{"formula": "SnS2", "space_group": "P6_3mc", "property": "point defect", "of": {"defect": "Sn vacancy"}, "method": {"name": "HSE06 supercell at one k-point, with the atoms held where r²SCAN+rVV10 left them after a search in PBEsol, and corrected for its size", "program": "VASP 6.6.1, with our DFT code for the band gap and the permittivities, and pydefect 0.10.1 for the correction", "known_error": "This sort of defect wasn't checked systematically, but donors' levels deeper than 0.1 eV were 0.3 eV from measured ones on average, and anion vacancies' 0.5 eV."}, "notes": ["Charges from +4 to −4 were calculated, in a supercell of 54 atoms whose images lie 11.0 Å apart. There, at one mean-value k-point, away from Γ, VASP relaxed 61 defect structures with PBEsol, and then, with r²SCAN+rVV10, the best at each charge that the defect held. A relaxation stops, often at its first step in the second functional, once it is predicted to gain under 4 meV more in the first or 8 meV in the second, and that gain is counted. One that runs out of steps may have up to 50 meV left. The size correction (after Kumagai and Oba) uses a static permittivity of 5.5 to 16.8 by axis.", "At a charge of −2 or above, the vacancy's holes can bond the anions around it in many ways. So further starting structures brought those anions together, or moved one towards the empty site. The most promising new structures, if any, were also relaxed in r²SCAN+rVV10, and count where it finds them clearly lower. A still lower one isn't ruled out.", "The remaining notes are on the crystal's structure and ground state.", "The gap in r²SCAN+rVV10 is typically 20 to 30% too narrow, by our tests."], "caution": "Some of these results are doubtful; see the notes after them.", "structure": {"cell": {"a": 3.661, "c": 11.943}, "sites": [["Sn", "2b", "1/3", "2/3", 0], ["S", "2a", 0, 0, 0.1227], ["S", "2b", "1/3", "2/3", 0.3774]], "relaxed_in": "r²SCAN+rVV10", "starting_structure": "a calculated one from the Materials Project"}, "values": {"host_band_gap_eV": 2.15, "stable_charges": [4, 2, 0], "further_charges_may_be_stable": true, "transition_levels": [{"charges": "+4/+2", "above_valence_band_eV": 0.71, "below_conduction_band_eV": 1.44}, {"charges": "+2/0", "above_valence_band_eV": 0.94, "below_conduction_band_eV": 1.21}]}, "ground_state": {"method": "r²SCAN+rVV10", "program": "our DFT code", "energy_above_hull_meV_per_atom": 0, "magnetic_order": "none"}, "notes_on_the_results": {"notes": ["VASP then ran HSE06 on eight of the defect's structures and on the perfect cell, with the atoms held. Those are the states that were stable in r²SCAN or might become so, and the hybrid hasn't tested any other charge. The valence-band top is the perfect cell's highest level, moved by r²SCAN's step from its k-point to the true top, and the gap of 2.2 eV is HSE06's by our DFT code. These values leave out spin–orbit coupling, which hardly changes the ground state's gap.", "A hybrid can put a charge's structures and spins in another order than r²SCAN+rVV10 does, and tends to favour bonds between anions. So any other one that r²SCAN+rVV10 had relaxed was to be repeated too, if by r²SCAN+rVV10's differences of energy it would come within 0.2 eV of being stable in HSE06, within 0.5 eV at a charge that HSE06 hadn't yet run, or within 0.8 eV where it has more such bonds than r²SCAN+rVV10's choice. That added four runs, at a charge of +2, +1, 0 and −2. For the charge of 0, a state with one more such bond lies 0.08 eV below the first one that HSE06 ran, and takes its place. r²SCAN+rVV10 had put it about as low as its own choice.", "As the Fermi level rises through the gap, the defect's charge goes from +4 to +2, then 0. (+4/+2) lies 0.71 eV above the valence-band top and 1.44 eV below the conduction-band bottom. It takes more than one electron at once (negative U), and there the charge +3 lies 0.15 eV higher. (+2/0) lies 0.94 eV above the valence-band top and 1.21 eV below the conduction-band bottom. It takes more than one electron at once, but there the charge +1 lies 0.02 eV higher, so near that a negative U isn't shown. No negative state was found to be stable in the gap (though the crossing (0/−2) lies only 0.02 eV inside the conduction band).", "Counting from the valence-band top, the study from r²SCAN+rVV10's energies, in the same gap, has (+4/+2) at 0.62 eV; (+2/+1) at 0.94 eV; (+1/0) at 0.98 eV; (0/−2) at 2.07 eV.", "At a charge of 0, one S atom nearby moves 3.0 Å, into the empty site, and then has 3 S at 2.10 to 2.48 Å. At a charge of +2, one S atom nearby moves 2.8 Å, into the empty site, and then has 3 S at 2.08 to 2.20 Å. At a charge of +4, one S atom nearby moves 1.9 Å towards the site, and then has 2 S at 2.02 to 2.11 Å, while 2 other S atoms move 1.1 to 1.8 Å, and 6 atoms have between them formed 4 S–S bonds of 2.02 to 2.11 Å.", "At a charge of +2, HSE06 leaves a force of 0.9 eV/Å, net of any in the perfect cell, on an atom, so that state might gain up to some tenths of an eV by relaxing.", "At a charge of 0 and +2 it has in effect become S on Sn's site beside a vacancy of S. No barrier to that change was calculated, so a plain vacancy may persist, with other levels. Only the nearest neighbours are listed, so longer bonds may be left out."]}, "run_times": {"this_property": ["Our DFT code, r²SCAN single point, 2 runs (6 atoms): 9 s (98 k-points) and 13 s (400 k-points) on 4 vCPUs (Intel Xeon).", "Our DFT code, r²SCAN single point with band energies, 4 runs (6 atoms): from 7 s (192 k-points, bands at 4 k-points) to 19 s (98 k-points, bands at 64 k-points) on 4 vCPUs, summing to 45 s.", "Our DFT code, HSE06 single point with band energies (6 atoms, 98 k-points, bands at 4 k-points): 38 s on 16 vCPUs (AMD EPYC).", "Our DFT code, r²SCAN DFPT Γ-point phonons, permittivity and Born charges with their ground state (6 atoms, 192 k-points, further k-points of its own for the field's response): 18 s on 16 vCPUs (AMD EPYC).", "pydefect, finite-size charge corrections, 75 runs: 2 to 9 s each on 4 vCPUs, summing to 3.2 min.", "Its runs, timed or not, include those on the perfect crystal, and the semilocal search for the defect's structures."]}}